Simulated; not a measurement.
{"formula": "Yb2Ti2O7", "space_group": "Fd-3m", "property": "the elastic constants, and the bulk, shear and Young's moduli", "method": {"name": "small strains, starting from the crystal as relaxed in optB88-vdW", "program": "VASP 6.6.1", "run_in": "optB88-vdW", "as_run": ["VASP strained the relaxed crystal, in optB88-vdW."], "in_general": "The cell is strained slightly along each independent direction, its atoms are relaxed, and the elastic constants are read from the stresses, in the ground state's own method and magnetic order. The moduli are Hill's means for a dense polycrystal at 0 K. They say how a perfect crystal gives at first, and nothing of when it yields or breaks. Our DFT code, VASP or ABINIT gives the forces and stresses, and our own scripts fit the constants to them. Outside our DFT code they also relax the atoms, and they correct VASP's stress for its cutoff.", "caveats": ["The ground state's runs didn't search the filling of the open d or f shell, so a state of lower energy, perhaps with a gap, may have been missed."]}, "notes": ["VASP strained the relaxed crystal, in optB88-vdW."], "structure": {"origin_choice": 2, "cell": {"a": 10.084}, "sites": [["Yb", "16c", 0, 0, 0], ["Ti", "16d", 0.5, 0.5, 0.5], ["O", "8a", 0.125, 0.125, 0.125], ["O", "48f", 0.4197, 0.125, 0.125]], "relaxed_in": "optB88-vdW", "starting_structure": "a measured one from the Crystallography Open Database"}, "values": {"bulk_modulus_in_GPa": null, "shear_modulus_in_GPa": null, "Young's_modulus_in_GPa": null}, "notes_on_the_results": {"notes": ["Stiffness: no result. A strained cell's calculation didn't finish."]}, "run_times": {"this_calculation": ["The learned potential PET-OMat, finite-difference Hessian to precondition DFT's relaxation, 2 runs (22 atoms): 11 s each on 4 vCPUs (AMD EPYC).", "VASP, optB88-vdW relaxation in a fixed cell for the elastic constants (22 atoms, 8×8×8 k-mesh, spin-polarised, 4 steps): 2.0 h on 32 vCPUs (Intel Xeon).", "VASP, optB88-vdW relaxation in a fixed cell for the elastic constants, unfinished (22 atoms, 8×8×8 k-mesh, spin-polarised): 5.0 h on 32 vCPUs (AMD EPYC).", "Together these used 224 vCPU-hours."]}}